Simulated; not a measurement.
{"material": "amorphous Fe₅₇B₂₀Hf₁₃Co₁₀", "nominal_atomic_percent": {"B": 20.0, "Co": 10.0, "Fe": 57.0, "Hf": 13.0}, "how_its_cells_were_made": "The learned potential PET-OMat-S 1.0 cooled 4 melts of about 100 atoms (starting temperature 3400 to 4000 K) at 95 to 110 K/ps, with its pressure corrected to DFT's, to 45% of their starting temperature, and then to 300 K in a few ps. VASP, in r²SCAN at one k-point, with collinear spin from a ferromagnetic start, then relaxed each glass's atoms and volume at 0 K. So fast a quench leaves more disorder than a real glass has, and the composition may really crystallise or unmix.", "cell": "Number 1 of 2. One cell's values scatter about the glass's.", "atoms_in_the_cell": {"B": 20, "Co": 10, "Fe": 57, "Hf": 13}, "structure": {"method": "A learned potential's quench, relaxed in r²SCAN by VASP.", "cubic_cell_side_angstrom": 10.511, "positions_angstrom": {"B": [[6.87, 7.72, 1.16], [3.68, 10.37, 9.51], [10.34, 9.89, 3.09], [0.29, 3.42, 1.12], [4.1, 7.84, 2.87], [2.76, 5.14, 0.9], [7.74, 6.34, 6.8], [9.43, 1.65, 9.16], [9.56, 4.15, 5.03], [0.66, 5.19, 7.7], [4.41, 8.85, 6.83], [7.04, 9.12, 2.24], [7.58, 6.24, 0.55], [1.74, 4.93, 4.12], [5.54, 1.13, 4.01], [4.38, 6.39, 3.76], [3.36, 4.24, 10.05], [5.12, 6.15, 8.54], [0.85, 7.23, 2.58], [9.6, 9.22, 6.03]], "Co": [[5.92, 6.63, 5.32], [4.61, 2.87, 4.39], [2.34, 6.88, 3.87], [0.22, 8.6, 8.87], [5.86, 1.64, 6.08], [10.44, 5.9, 4.3], [7.06, 4.18, 0.16], [1.84, 1.08, 6.34], [4.14, 8.2, 4.93], [9.85, 6.23, 8.98]], "Fe": [[8.2, 7.74, 5.36], [6.12, 7.54, 7.39], [6.2, 7.49, 3.21], [8.87, 10.06, 1.7], [9.4, 5.14, 0.77], [3.39, 4.5, 2.84], [3.88, 0.32, 7.48], [0.66, 1.97, 10.22], [8.82, 7.9, 10.36], [0.33, 8.85, 1.34], [10.1, 7.15, 6.83], [5.76, 3.04, 2.14], [9.53, 3.87, 9.41], [6.28, 7.51, 9.71], [2.6, 0.6, 0.61], [1.0, 4.08, 5.75], [2.15, 8.82, 10.3], [3.82, 6.77, 6.94], [8.36, 0.56, 6.0], [5.11, 2.35, 8.06], [7.82, 0.39, 8.65], [1.64, 6.29, 6.03], [0.56, 1.06, 1.85], [3.55, 5.03, 5.19], [3.39, 2.78, 6.4], [4.02, 1.23, 2.46], [0.3, 0.06, 4.95], [7.6, 4.8, 2.36], [7.54, 5.64, 8.8], [9.17, 4.8, 6.89], [10.11, 0.25, 7.48], [1.26, 4.54, 9.92], [5.23, 4.28, 9.34], [5.74, 9.77, 8.6], [6.69, 0.67, 2.3], [9.9, 10.37, 10.13], [3.81, 8.42, 8.68], [3.74, 0.51, 5.01], [9.95, 2.23, 5.51], [0.14, 8.21, 4.44], [3.5, 6.38, 9.86], [5.16, 9.7, 3.32], [7.23, 9.8, 0.1], [1.71, 0.18, 8.75], [3.01, 2.33, 9.15], [3.0, 4.67, 7.91], [1.68, 6.86, 8.42], [2.58, 2.99, 1.08], [9.8, 3.7, 3.05], [8.31, 8.59, 7.92], [0.74, 6.76, 0.33], [1.08, 5.1, 2.15], [5.73, 4.85, 3.81], [8.41, 9.58, 4.0], [9.34, 1.27, 3.43], [7.99, 5.45, 4.76], [2.69, 7.12, 1.53]], "Hf": [[2.31, 9.52, 3.05], [7.81, 2.71, 7.8], [6.26, 9.71, 5.64], [4.7, 9.03, 0.85], [7.45, 2.77, 4.39], [0.67, 2.75, 7.81], [1.91, 8.93, 6.46], [8.88, 7.23, 2.51], [5.2, 5.8, 1.29], [1.88, 2.45, 3.87], [5.75, 4.57, 6.64], [5.41, 1.49, 10.44], [8.49, 2.2, 0.92]]}}, "density": {"method": "The volume that VASP's r²SCAN gave after the learned potential's quench.", "known_error": "Against 31 measured amorphous metals it was 3% high on average, and its root-mean-square error in a change was 9%.", "g_per_cm3": 9.02}}